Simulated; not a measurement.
{"formula": "CaNbN2", "space_group": "R-3m", "property": "orbital make-up of the electronic states", "method": {"name": "r²SCAN, with Löwdin's projections of the states", "program": "our DFT code", "known_error": "In our tests on 61 crystals, our DFT code and VASP agreed within 0.05 eV on a centre and 1 point on a share nine times in ten, but another choice of orbitals often changes a share by 10 to 60% of itself, and typically moves a centre by 0.1 eV, or by 0.3 for an early metal's d and 0.7 for a metal's p."}, "notes": ["Our DFT code projects the states on free atoms' orbitals, made orthogonal by Löwdin's method, and our own script averages over energy, so counts and shares are approximate.", "A shell's centre is the mean energy of the middle 80% of its filled states, over all its element's atoms, and its marks are the means around their 10% and 90% points. Its count includes its share of the bonds, so a formally empty shell has one too.", "What a shell has below the lowest energy that is counted, as in the 2s bands of N, O and F, is left out, so its count can be short.", "Energies are from the Fermi level, and states are counted down to −12 eV. A shell may have gaps between its marks, so its centre is a mean and needn't be a level. Weight in a distant band can pull a mark far out, and the centre too.", "Densities of states are of both spins, and are converged to about 5%, except beside narrow peaks and in dips. Those at the Fermi level are averaged over about 0.1 eV, so beside a steep edge they take in its tail.", "The rest of the states lies in shells that aren't named, such as most elements' outer s, or in no orbital, as between the atoms. Most metals' empty p shells aren't projected on, so their neighbours' counts and shares take in part of that weight.", "The empty d shell of Ca is projected on for the shares, and not for the counts.", "The d shell of Ca is wide enough to take in part of the neighbours' states, so its weight at the Fermi level can be too high."], "values": {"filled_shells": {"Nb 4d": {"electrons_per_atom": 3.2, "centre_eV": -4.42, "lower_mark_eV": -6.2, "upper_mark_eV": -0.5}, "N 2p": {"electrons_per_atom": 4.3, "centre_eV": -4.35, "lower_mark_eV": -6.0, "upper_mark_eV": -2.8}}, "states_at_the_fermi_level_per_eV_per_atom": 0.41, "mean_states_per_eV_per_atom_in_ranges_from_the_fermi_level": {"−1.5 to 0 eV": 0.17, "−0.3 to 0 eV": 0.32, "0 to 0.3 eV": 0.51, "0 to 1.5 eV": 0.35}, "shares_at_the_fermi_level_percent": {"Nb 4d": 66, "N 2p": 20, "Ca 3d": 10, "the rest": 4}, "states_at_the_fermi_level_per_eV_per_atom_of_its_element": {"Ca 3d": 0.16, "Nb 4d": 1.08, "N 2p": 0.16}}, "structure": {"cell": {"a": 3.173, "c": 16.65}, "sites": [["Ca", "3a", 0, 0, 0], ["Nb", "3b", 0, 0, 0.5], ["N", "6c", 0, 0, 0.2382]], "relaxed_in": "r²SCAN", "starting_structure": "a calculated one, made by putting other elements into a structure from the Materials Project or the Crystallography Open Database and relaxing it with the learned potential PET-OMat"}, "ground_state": {"method": "r²SCAN", "program": "our DFT code", "energy_above_hull_meV_per_atom": 19, "magnetic_order": "none"}, "notes_on_the_results": {"notes": ["Within 1.5 eV of the Fermi level the density of states, per eV and atom and averaged over about 0.1 eV, is highest (0.53) at +0.15 eV. It stays above half of that from −0.33 to +0.78 eV. Within 1.5 eV of the Fermi level it is lowest (0.028) at the lower end of that range."]}, "run_times": {"this_property": ["Our DFT code, r²SCAN single point with density of states, 2 runs (4 atoms, 13×13×13 k-mesh, 24×24×24 k-mesh for the density of states): 9 s each on 16 vCPUs (AMD EPYC).", "Of these, the runs added for the analysis of the shells (methods run: r²SCAN) used 2.4 vCPU-minutes.", "Of these, the runs added for the analysis of the Fermi level (methods run: r²SCAN) used 2.4 vCPU-minutes.", "A calculation may also rest on runs that weren't added for it."]}}